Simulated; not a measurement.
{"material": "amorphous As₄₇Te₅₃", "nominal_atomic_percent": {"As": 47.0, "Te": 53.0}, "how_its_cells_were_made": "A learned potential (a NEP) cooled 6 melts of about 100 atoms (starting temperature 1200 K) at 0.7 K/ps, under 0.3 GPa, and another, PET-MAD, annealed them. VASP, in r²SCAN+rVV10 without spin, then relaxed each glass's atoms and volume at 0 K. The melts were cooled under a load, which was chosen to bring six trial glasses near their measured densities. So fast a quench leaves more disorder than a real glass has, and the composition may really crystallise or unmix.", "cells": 6, "density": {"method": "The volume that VASP's r²SCAN+rVV10 gave after the learned potential's quench.", "known_error": "It was about 4% under the measured density in 32 chalcogenide glasses and films.", "g_per_cm3": 5.35}, "thermal_conductivity": {"method": "Calculated by the harmonic theory of Allen and Feldman, in r²SCAN+rVV10 without spin, by our plane-wave PAW DFT code. That relaxed each cell's atoms again at its volume, to 0.003 eV/Å, and found its force constants by perturbation theory, at 300 eV and Γ. They were interpolated to 4×4×4 wavevectors, with the long-ranged forces of the Born charges. Those forces are left out in cells 2 and 6, and the levels there are smeared by 0.05 eV. A mode's diffusivity sums its couplings to the others by the heat flux, and we gave that sum's delta function a Gaussian's standard deviation of 0.3 to 0.32 meV, which is four spacings of the lower half of the modes. The modes have Bose–Einstein statistics, and the structure is frozen at every temperature. Anharmonicity, the long free paths of sound waves, any electrons' heat and a film's interfaces are left out.", "known_error": "It usually reads low, and it failed its check on changes. For about 35 chalcogenide glasses and films at room temperature, it gave a median of about 0.75 of the measured value, and 0.6 to 1.15 for eight in ten. Most bulk selenides read about 0.7, as did Ge₂Sb₂Te₅, the best-measured film, while one laboratory's films and two Te-rich glasses mostly read high. It followed the changes among bulk Ge–Ga–Se glasses, but among like tellurides it did worse than assuming none. Other temperatures are unchecked, and many such glasses soften or crystallise below 600 K.", "numerical_tests": "In tests on about ten chalcogenide cells, another k-point moved the value at 300 K by up to 4%, and the recommended 500 eV by about 1% at most. Leaving out the Born charges' forces lowered it by 2 to 6%. VASP's force constants, with our own sum, gave 7% more in one cell. Twice the atoms moved GeSe₂'s by −1 ± 3%.", "cautions": ["Some of these results are doubtful; see the notes after them."], "at_300_k_w_per_m_k": 0.13, "its_standard_error_over_the_cells": 0.003, "by_cell_at_300_k_w_per_m_k": {"1": 0.14, "2": 0.127, "3": 0.127, "4": 0.12, "5": 0.126, "6": 0.141}, "thermal_diffusivity_at_300_k_mm2_per_s": 0.104, "by_temperature_w_per_m_k": {"100 K": 0.122, "150 K": 0.127, "200 K": 0.129, "250 K": 0.13, "300 K": 0.13, "400 K": 0.131, "500 K": 0.131, "600 K": 0.131}, "notes_on_the_results": {"cautions": ["In cells 5 and 6, some interpolated modes away from Γ are imaginary, and are left out.", "Cell 6: Its response to a field was very uneven, or off by over 10% by the program's estimate, so it was run again without the field."]}}, "minimum_thermal_conductivity": {"method": "Cahill and Pohl's formula, for comparison, with the speeds of sound from Voigt's averages of VASP's r²SCAN+rVV10 elastic constants. For those a learned potential proposed how the ions follow a strain.", "known_error": "It reads high. For about 35 chalcogenides, the value at 300 K was a median 1.3 times the measured one, and 1.1 to 2.1 for eight in ten. Such cells' Young's moduli average about 14% under the measured ones, so the speeds are probably a little low.", "longitudinal_and_transverse_speeds_km_per_s": [2.21, 1.2], "at_300_k_w_per_m_k": 0.25, "at_high_temperature_w_per_m_k": 0.25}, "thermodynamics": {"method": "Our harmonic sums over the same r²SCAN+rVV10 modes of our DFT code, at constant volume.", "known_error": "They weren't checked against measurements. They leave out anharmonicity, expansion, the glass transition and the configurational entropy.", "heat_capacity_j_per_g_k": {"100 K": 0.187, "150 K": 0.213, "200 K": 0.225, "250 K": 0.231, "300 K": 0.234, "400 K": 0.238, "500 K": 0.239, "600 K": 0.24}, "vibrational_entropy_at_300_k_j_per_k_and_mole_of_atoms": 46.0, "zero_point_energy_mev_per_atom": 21.4}, "vibrations": {"method": "Our sums over the same harmonic r²SCAN+rVV10 modes and Allen–Feldman diffusivities of our DFT code, with the cells pooled. A participation ratio is 1 where all atoms share a mode's energy equally.", "known_error": "They weren't checked against measurements. In four cells of various glasses, VASP's wavenumbers agreed within about 5 cm⁻¹ (root mean square). So small a cell describes the lowest band poorly, and overstates a localised mode's participation ratio.", "columns": ["per cent of the modes", "their mean diffusivity in mm²/s", "per cent of the conductivity at 300 K", "their mean participation ratio at Γ", "per cent of the infrared intensity at Γ, by the Born charges of cells 1, 3, 4 and 5"], "by_wavenumber_per_cm": {"0 to 20": [3.4, 0.429, 14.5, 0.36, 1.2], "20 to 40": [11.4, 0.257, 29.1, 0.43, 4.7], "40 to 60": [13.8, 0.173, 23.6, 0.43, 9.5], "60 to 80": [13.3, 0.121, 15.9, 0.42, 11.9], "80 to 100": [10.7, 0.078, 8.2, 0.35, 10.7], "100 to 120": [5.8, 0.037, 2.1, 0.21, 6.4], "120 to 140": [3.4, 0.019, 0.6, 0.1, 8.9], "140 to 160": [3.9, 0.019, 0.7, 0.08, 10.6], "160 to 180": [8.1, 0.022, 1.7, 0.12, 15.0], "180 to 200": [9.3, 0.021, 1.8, 0.13, 8.8], "200 to 220": [8.9, 0.016, 1.3, 0.12, 8.0], "220 to 240": [5.7, 0.008, 0.4, 0.07, 2.9], "240 to 260": [2.3, 0.004, 0.1, 0.04, 1.3], "260 to 280": [0.1, 0.0, 0.0, 0.03, 0.2]}}, "dielectric_response": {"method": "Perturbation theory in r²SCAN+rVV10 by our DFT code, on one shifted k-point, with the ions' part from the harmonic modes at Γ. One soft mode can dominate that part in a cell, so these are medians over cells 1, 3, 4 and 5.", "known_error": "These weren't checked against measurements, and defect levels in a quenched cell's gap can inflate them. In 99 chalcogenide cells the electronic constant was a median 6% above that of a method in VASP, and the static one 9%. In cells 1, 3, 4 and 5, the program warned that the k-points may be too few for this response.", "electronic_dielectric_constant": 16.4, "static_dielectric_constant": 28.7, "mean_born_charges_e": {"As": 0.76, "Te": -0.68}}, "run_times": ["r²SCAN+rVV10 relaxation, perturbation theory with a field and Allen–Feldman sums in our DFT code, 5 runs (98 to 102 atoms): 1,097 to 3,071 s each on 16 vCPUs (AMD EPYC).", "r²SCAN+rVV10 relaxation, perturbation theory and Allen–Feldman sums in our DFT code, 2 runs (102 atoms): 2,804 to 3,711 s each on 16 vCPUs (AMD EPYC)."]}